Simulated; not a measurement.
{"formula": "Cu6Ge5", "space_group": "C2/c", "property": "relaxed structure and formation energy", "method": {"name": "r²SCAN", "program": "dft", "known_error": "On alloys and other crystals with few anions or none in our tests, it missed measured formation enthalpies by 0.05 eV per atom and volumes by 1.5% on average. Its competing phases and elements may have used any of our builds. Put on one zero, their energies agreed within 0.13 meV per atom in nine of ten, but about one magnetic run in fifty ended in another state."}, "notes": ["A learned potential took the relaxation's first steps, and DFT finished it. No distortion of lower symmetry was looked for, except any that an order of spins or orbitals brings, so the crystal may be unstable against one.", "The hull is built from a list of measured and predicted phases of these elements, in the same method. Most of those were relaxed by a learned potential and then loosely by DFT, which in a few left the potential's cell as it was.", "In our tests the cohesive energies of 22 transition metals missed by 0.4 eV per atom on average, and a compound carries its elements' errors in proportion.", "The states at the Fermi level are averaged over about 0.1 eV.", "A label such as Cu1 counts that element's sites, in the structure's order.", "The formation energy is relative to fcc Cu and diamond Ge.", "Our list of phases has no other structure of this formula, so none was compared."], "values": {"formation_energy_eV_per_atom": 0.107, "energy_above_hull_meV_per_atom": 107, "cohesive_energy_eV_per_atom": 3.78, "band_gap_eV": 0.0, "states_at_fermi_level_per_eV_per_atom": 0.33, "unenhanced_sommerfeld_coefficient_mJ_per_K2_per_mol_of_atoms": 0.79, "density_g_per_cm3": 7.61, "volume_Å3_per_atom": 14.77, "magnetic_order": "none", "dimensions_of_bonding": 3, "is_polar": false, "nearest_neighbours_Å": {"Cu–Ge": 2.44, "Cu–Cu": 2.45}, "neighbours": {"Cu1": "4 Cu (2 at 2.45 and 2 at 2.55 Å) and 6 Ge (2 at 2.61, 2 at 2.63 and 2 at 2.66 Å)", "Cu2": "5 Ge (3 at 2.44 and 2 at 2.60 Å) and 6 Cu (2 at 2.53 and 4 at 2.55 Å)", "Cu3 and Cu4": "3 Cu at 2.45 to 2.55 Å and 6 Ge at 2.47 to 2.72 Å", "Ge1, Ge2 and Ge3": "7 Cu at 2.44 to 2.72 Å"}, "shortest_distances_of_other_pairs_Å": {"Ge–Ge": 3.08}, "lowest_mixture_of_other_formulas": [{"formula": "Cu", "share_of_atoms": 0.545}, {"formula": "Ge", "share_of_atoms": 0.455}], "energy_above_that_mixture_meV_per_atom": 107}, "structure": {"cell": {"a": 10.584, "b": 6.786, "c": 9.2, "beta": 100.39}, "sites": [["Cu", "4a", 0, 0, 0], ["Cu", "4e", 0, 0.1635, 0.25], ["Cu", "8f", 0.1014, 0.4884, 0.2011], ["Cu", "8f", 0.1972, 0.009, 0.8959], ["Ge", "4e", 0, 0.8035, 0.25], ["Ge", "8f", 0.1129, 0.3352, 0.4685], ["Ge", "8f", 0.2121, 0.16, 0.1449]], "relaxed_in": "r²SCAN", "before_relaxation": {"source": "a guess, made by putting other elements into another crystal's structure, and relaxing or resizing it with learned potentials", "space_group": "C2/c", "cell": {"a": 10.559, "b": 6.783, "c": 9.2, "beta": 100.56}, "sites": [["Cu", "4a", 0, 0, 0], ["Cu", "4e", 0, 0.1625, 0.25], ["Cu", "8f", 0.1022, 0.4869, 0.2026], ["Cu", "8f", 0.1976, 0.0098, 0.8959], ["Ge", "4e", 0, 0.8015, 0.25], ["Ge", "8f", 0.1117, 0.3333, 0.4705], ["Ge", "8f", 0.2108, 0.1598, 0.1446]]}}, "notes_on_the_results": {"notes": ["The relaxed crystal is itself among the listed phases, one built by analogy with a form of Cu₆Sn₅.", "No lower state came from starting with parallel spins."]}, "run_times": {"relaxation_and_ground_state": ["The learned potential PET-MAD, first guess at the structure, which DFT may not use (22 atoms): 8 s on 4 vCPUs (AMD EPYC).", "r²SCAN single point (22 atoms, 30 k-points, spin-polarised): 36 s on 4 vCPUs (AMD EPYC).", "r²SCAN single point, 4 runs (22 atoms): from 13 s (108 k-points, light settings) to 30 s (288 k-points) on 16 vCPUs (AMD EPYC), summing to 91 s.", "r²SCAN relaxation, 2 runs (22 atoms): 21 s (120 k-points, 5 steps) and 58 s (288 k-points, 4 steps) on 16 vCPUs (AMD EPYC).", "r²SCAN single point with band energies (22 atoms, 144 k-points, bands at 232 k-points): 56 s on 16 vCPUs (AMD EPYC).", "Together these used 63 vCPU-minutes."]}}